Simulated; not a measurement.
{"fragment": "Si3H8", "formula": "Si3H8", "covered_by": "tmm*, 2 in the cell, or 2.1 a nm²", "abbreviations": {"tmm": "trimethylenemethane, C4H6"}, "face": "CsCl-type RuSi(110)", "about": "Part of a network of reactions for the thermal atomic layer deposition of RuSi on itself. The slab was cut from the crystal at rev-vdW-DF2's lattice (a = 2.931 Å), and is 6.3 Å thick, with its lowest 50% of atoms held and Ru and Si outermost. In rev-vdW-DF2 it had the lowest surface energy of 8 endings of 5 low-index faces that aren't polar, each in its smallest cell, at chemical potentials midway between those of the film's equilibria with its two neighbouring solids. In rev-vdW-DF2's tests of this slab with Cl, CO and an adatom, a finer k-mesh than the energies' moved an energy of adsorption by up to 0.03 eV (1.5%), a wider cell (where the site was the same) by 0.02 eV (1.1%), and more held layers by 0.04 eV (2.2%), where the percentages are of those energies' mean size. The film is taken to be this form of the crystal, though it may grow in another, or be amorphous.", "method": "Plane-wave PAW DFT in our DFT code. rev-vdW-DF2 made the structures and vibrations, from starts that learned potentials proposed, and r²SCAN+rVV10, optB88-vdW and RPBE are single points on those structures. optB88-vdW is close kin to rev-vdW-DF2, so their agreement shows little. RPBE has no dispersion, so it binds large fragments too weakly, to the slab and to each other. A star marks what is adsorbed. Energies are electronic, with no zero-point energy unless they say so. PET-MAD ran with D3 dispersion. The slab is Ru32Si32, with its lowest 32 atoms held, in a cell of 0.97 nm² by 25 Å, with a dipole correction. Its k-mesh is 2×2 shifted for structures and 3×3 for energies, which are extrapolated from a Gaussian smearing of 0.2 eV. Each energy had a search for lower electronic states. rev-vdW-DF2's also tested for a magnet, and the other methods have spin only where it found one. In a bond or a structure the slab's atoms are marked (s) and the layer's (l), and z is from the slab's highest atom under the layer alone. Atoms count as bonded within 1.22 times the sum of their covalent radii plus 0.1 Å, and hollows of different stacking aren't told apart. Wavenumbers are with the slab held still, so by the reduced mass the stretch of a bond to one of its atoms is too low, by up to about half where that atom is much the lighter. The layer is held still too, so the stretch of a heavy atom's bond to one of its light atoms can be several times too low. The layer's copies are spectators, and whatever the equation names is added to them. Every structure has that same count, which stay whole on the slab but are arranged anew, and its energy is taken against the layer alone, as its own search arranged it, which needn't be the lowest way. What is added can squeeze the spectators into the rest of a small cell, which can cost more than on a wide face at this coverage. Only a metal atom that is added, bare or in a complex, may bond to spectators, and not if one of its ligands is their like. Any other bond to one counts as another species, and so as another step. Whether such a layer would form, or last at a process's temperature, isn't tested here.", "the_layer_alone_in_rev-vdW-DF2": {"copies_by_their_bonds": {"C to 1 Ru (×2); C to 1 Si": 2}}, "known_errors": ["Against 9 binding energies of H, O and small molecules on Ru, Rh and Ir, derived from measurements, the mean absolute error was 0.33 eV (29% of the mean size) in rev-vdW-DF2, 0.49 (43%) in r²SCAN+rVV10, 0.33 (29%) in optB88-vdW and 0.29 (25%) in RPBE. In rev-vdW-DF2, all of them were too strong. RPBE's error is mostly that of NH₃ and two alkanes, which it binds too weakly or not at all. In rev-vdW-DF2, 7 differences between them of over 0.2 eV (0.61 on average) were 25% off, and 100% had the right sign. So rev-vdW-DF2 missed our pass mark (0.2 eV and 25%, with differences under 50% off and 85% right in sign). Trends between faces are barely tested. No measured case had a halogen, a precursor or a large ligand, or was on Mo or a compound.", "That check is of clean faces. Among spectators only two values were checked, water's binding among O on Ru and CO's barrier to burning among O on Rh (with 0.44 of a layer, against the measured 0.5), and the mean absolute error was 0.18 eV (20% of the mean size) in rev-vdW-DF2, 0.33 (37%) in r²SCAN+rVV10, 0.18 (21%) in optB88-vdW and 0.27 (30%) in RPBE. These are too few for a pass.", "A lower arrangement may exist. A fragment that is no step's reactant has seldom had such a start.", "Of 161 random states and tops on covered faces, a search twice as long from another seed found one lower by over 0.1 eV for 29 (18%), by 1.12 eV at most, and only a higher one for 25. It found one for 1 of the 2 that had none.", "In 14 random cases with no spin in the narrower cells, VASP's r²SCAN+rVV10 gave the saddles' heights over their two ends within 0.008 eV of this program's on average (1.0% of their mean size), and 0.04 eV at worst."], "search": "The learned potential PET-MAD relaxed 56 starts, and then 48 changes to the lowest. The starts brought the free molecule down onto the layer or into a hole in it, or took its poses from the clean face, so a lower form may lie behind a barrier. One more had DFT's state on the clean face, held while the spectators settled. Some were set aside, as it broke up (20 starts). Another learned potential relaxed the lowest again. DFT relaxed 6 of the proposed structures.", "reaction": "Si3H8(g) → Si3H8*", "its_energy_eV": {"covered": {"rev-vdW-DF2": -3.6, "r²SCAN+rVV10": -3.93, "optB88-vdW": -3.3, "RPBE": -1.58, "range": "2.35 eV, 76% of their mean size (0.63 eV without RPBE)", "signs": "agree"}}, "entrance": "PET-MAD pressed the molecule through the layer onto the slab and lifted it off in several ways, and DFT relaxed only the highest point of the lowest one or two, with the height of its centre held and springs that keep its bonds from stretching far, which can raise it. A point whose layer then moved by over 0.8 Å is passed over, so the easiest way in may be lower. It lay 4.1 Å from the slab, and at -0.31 eV against the free molecule in rev-vdW-DF2. So no clear barrier over the gas was seen, but the potential may hide one further in. The layer moved by up to 0.6 Å in that relaxation, so a point further in may lie higher.", "in_rev-vdW-DF2": {"bonded": "Si to 2 Ru (×3); H to 1 Ru (×2)", "bonded_on_the_clean_face": "Si to 2 Ru (×3); H to 1 Ru (×2)", "bonds_to_the_slab_Å": {"Si1–Ru(s)": [2.37, 2.59], "H4–Ru(s)": [1.73], "Si5–Ru(s)": [2.41, 2.44], "Si8–Ru(s)": [2.39, 2.54], "H9–Ru(s)": [1.73]}, "own_bonds_Å": {"Si1–H2": 1.5, "Si1–H3": 1.5, "Si1–H4": 1.67, "Si1–Si5": 2.81, "Si5–H6": 1.5, "Si5–H7": 1.5, "Si5–Si8": 2.83, "Si8–H9": 1.69, "Si8–H10": 1.5, "Si8–H11": 1.5}, "bader_charge_e": 0.47, "bader_charges_e": {"Si1": 1.88, "Si5": 1.56, "Si8": 1.84}, "work_function_eV": {"the_layer_alone": 4.26, "with_it": 4.37}, "wavenumbers_cm-1": "112 118 157 187 225 281 314 322 329 486 494 525 536 543 582 654 672 686 719 728 943 945 989 1216 1261 1570 1578 2078 2081 2087 2089 2089 2102", "to_the_nearest_spectators_Å": ["Si1–H(l) 2.97", "Si1–H(l) 2.98"]}, "doubts": ["Some of these results are doubtful; see the notes after them."], "notes_on_the_results": {"doubts": ["On PET-MAD 20 of 56 starts of Si3H8* broke up, so it may split where it reaches the slab, as most of those starts put it in a ready hole in the layer. Its state is only the lowest that stayed whole.", "On PET-MAD 82 of 112 starts of Si3H8* on the clean face broke up, so it may split as it lands. Its state is only the lowest that stayed whole."]}, "run_times": ["a search for a fragment's layers with the learned potential PET-MAD (124 atoms): 1,858 s on 16 vCPUs (AMD EPYC).", "anneals by molecular dynamics, and relaxations with a learned potential, and not DFT (84 atoms): 142 s on one shared H100.", "relaxations with a learned potential, and not DFT, 2 runs (84 to 95 atoms): 1 s each on one shared H100.", "rev-vdW-DF2 relaxation of a slab in our DFT code, 11 runs (84 to 95 atoms): 59 to 171 s each on 16 vCPUs (AMD EPYC, Intel Xeon).", "rev-vdW-DF2 single point on a slab in our DFT code, with a search for lower electronic states, 6 runs (84 to 95 atoms): 30 to 270 s each on 16 vCPUs (AMD EPYC, Intel Xeon).", "a search for a fragment's poses with the learned potential PET-MAD (75 atoms): 944 s on 16 vCPUs (AMD EPYC).", "a search for a fragment's poses among spectators with the learned potential PET-MAD (95 atoms): 810 s on 16 vCPUs (AMD EPYC).", "a search for spectators' places around a held fragment with the learned potential PET-MAD (95 atoms): 117 s on 16 vCPUs (Intel Xeon).", "r²SCAN+rVV10 single point on a slab in our DFT code, with a search for lower electronic states, 4 runs (84 to 95 atoms): 95 to 154 s each on 16 vCPUs (AMD EPYC).", "optB88-vdW single point on a slab in our DFT code, with a search for lower electronic states, 4 runs (84 to 95 atoms): 31 to 54 s each on 16 vCPUs (AMD EPYC, Intel Xeon).", "RPBE single point on a slab in our DFT code, with a search for lower electronic states, 4 runs (84 to 95 atoms): 24 to 41 s each on 16 vCPUs (AMD EPYC).", "rev-vdW-DF2 force constants of an adsorbate by finite differences in our DFT code, 2 runs (95 atoms): 289 to 923 s each on 16 vCPUs (AMD EPYC, Intel Xeon).", "rev-vdW-DF2 relaxation with a molecule's height held in our DFT code, with the learned potential PET-MAD choosing the steps, 2 runs (95 atoms): 248 to 379 s each on 16 vCPUs (Intel Xeon)."]}